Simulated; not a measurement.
{"formula": "Th2N2Po", "space_group": "I4/mmm", "property": "effective masses", "method": {"name": "r²SCAN without spin–orbit coupling or phonons, as the bare bands' conductivity masses, averaged over each edge's carriers at 300 K", "program": "The DFT code and BoltzTraP2 26.3.1", "known_error": "We have no test on the bands of thorium, whose masses depend strongly on the functional."}, "notes": ["A carrier's mass is the harmonic mean over directions.", "The distance to the next band is the least at one k-point, among the states within 0.1 eV of the edge.", "In reality an actinide's 5f bands are much changed by spin–orbit coupling and by correlation, which are left out, so the figures for any edge that is made of them are only a rough guide.", "Coordinates of k are in the reciprocal axes of the conventional cell.", "The remaining notes are on the crystal's structure and ground state.", "Rough estimates, from structures that learned potentials relaxed, put some other structures of this formula higher, and DFT didn't calculate them.", "Nearly all the compounds of Po from which the hull is built are copies of like elements' compounds, so a missing competing phase is likelier than usual.", "Without spin–orbit coupling, the gap in r²SCAN of a compound of Pb, Bi or Po can be far wider than the real one, as it is in PbTe and Bi₂Te₃.", "With spin–orbit coupling a gap in r²SCAN is usually too narrow, so it needn't be nearer the real one than the gap without."], "caution": "Some of these results are doubtful; see the notes after them.", "structure": {"cell": {"a": 4.135, "c": 13.374}, "sites": [["Th", "4e", 0, 0, 0.3341], ["N", "4d", 0, 0.5, 0.25], ["Po", "2a", 0, 0, 0]], "relaxed_in": "r²SCAN", "starting_structure": "a guess, made by putting other elements into another crystal's structure, with its cell estimated from like compounds, by learned potentials and a fit to DFT's volumes"}, "values": {"electron_mass_mₑ": 0.98, "electron_masses_by_direction_mₑ": {"in the ab plane": 0.74, "along c": 3.1}, "electron_density_of_states_mass_mₑ": 1.7, "effective_density_of_conduction_states_at_300_K_per_cm3": 5.4e+19, "conduction_bottom_at": "Γ", "distance_to_the_next_conduction_band_eV": 0.17, "hole_mass_mₑ": 0.41, "hole_masses_by_direction_mₑ": {"in the ab plane": 0.32, "along c": 1.0}, "hole_density_of_states_mass_mₑ": 2.7, "effective_density_of_valence_states_at_300_K_per_cm3": 1.1e+20, "valence_top_at": "near k = (0.17, 0, 0)", "distance_to_the_next_valence_band_eV": 0.0}, "ground_state": {"method": "r²SCAN", "program": "dft", "energy_above_hull_meV_per_atom": 0, "magnetic_order": "none"}, "notes_on_the_results": {"notes": ["The valence band comes within 0.02 eV of its top at Γ too.", "HSE06 puts the conduction bottom at zone-boundary point k = (0, 0, 1), so the electrons' masses may differ from these.", "With spin–orbit coupling the conduction bottom is at a point near k = (0.39, 0.39, 1), so the electrons' masses may differ from these."]}, "run_times": {"this_property": ["r²SCAN single point with band energies, 6 runs (5 atoms, 72 k-points): from 10 s (bands at 60 k-points) to 33 s (bands at 320 k-points) on 4 vCPUs (Intel Xeon), summing to 2.3 min.", "BoltzTraP2, band interpolation and Boltzmann transport (5 atoms, 4 bands, 785 irreducible k-points): 47 s on 4 vCPUs (AMD EPYC).", "Together these used 12 vCPU-minutes."]}}